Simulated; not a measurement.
{"formula": "CuGaTeSe", "space_group": "Cc", "property": "point defect", "of": {"defect": "N on Se's site"}, "method": {"name": "DD-RSH-CAM supercell at one k-point, with the atoms held where r²SCAN+rVV10 left them after a search in PBEsol, and corrected for its size", "program": "VASP 6.6.1, with our DFT code for the band gap and the permittivities, and pydefect 0.10.1 for the correction", "known_error": "Four deep acceptors' levels were 0.4 to 1.2 eV deeper than measured."}, "notes": ["Charges from +1 to −1 were calculated, in a supercell of 48 atoms whose images lie 10.8 Å apart. There, at one mean-value k-point, away from Γ, VASP relaxed eight defect structures with PBEsol, and then, with r²SCAN+rVV10, the best at each charge that the defect held. A relaxation stops, often at its first step in the second functional, once it is predicted to gain under 4 meV more in the first or 8 meV in the second, and that gain is counted. One that runs out of steps may have up to 50 meV left. The size correction (after Kumagai and Oba) uses a static permittivity of 12.4 to 13.5 by axis.", "Only the nearest neighbours are listed, so longer bonds may be left out.", "A shallow level's depth isn't the hybrid's own, since the model takes its mass and permittivity from the study in r²SCAN.", "The remaining notes are on the crystal's structure and ground state.", "r²SCAN+rVV10 puts Cu's and Ag's filled d levels too high, so such a compound's gap is typically 0.6 to 1.1 eV too narrow, and can close."], "caution": "Some of these results are doubtful; see the notes after them.", "values": {"host_band_gap_eV": 1.76, "stable_charges": [0, -1], "transition_levels": [{"charges": "0/-1", "above_valence_band_eV": 0.04, "below_conduction_band_eV": 1.72, "kind": "shallow acceptor"}]}, "structure": {"cell": {"a": 8.189, "b": 8.187, "c": 7.026, "beta": 125.01}, "sites": [["Cu", "4a", 0, 0.138, 0], ["Ga", "4a", 0.0242, 0.3854, 0.4995], ["Te", "4a", 0.1337, 0.1195, 0.7503], ["Se", "4a", 0.1417, 0.3725, 0.2492]], "relaxed_in": "r²SCAN+rVV10", "starting_structure": "a calculated one from the Open Quantum Materials Database"}, "ground_state": {"method": "r²SCAN+rVV10", "program": "our DFT code", "energy_above_hull_meV_per_atom": 14, "magnetic_order": "none"}, "notes_on_the_results": {"notes": ["VASP then ran DD-RSH-CAM on two of the defect's structures and on the perfect cell, with the atoms held. Those are the states that were stable in r²SCAN or might become so, and the hybrid hasn't tested any other charge. The valence-band top is the perfect cell's highest level, moved by r²SCAN's step from its k-point to the true top, and the gap of 1.8 eV is DD-RSH-CAM's by our DFT code. These values leave out spin–orbit coupling, which narrows the ground state's gap by 0.08 eV. DD-RSH-CAM's share of exact exchange falls from 100% at short range to 9% at long range, which is the inverse of the crystal's electronic permittivity, and is half way between at 0.4 Å. In our tests DD-RSH-CAM gives Cu₂O its measured gap, but makes those of CuCl, CuBr and CuI 0.5 to 0.8 eV too wide.", "As the Fermi level rises through the gap, the defect's charge goes from 0 to −1. (0/−1) is shallow: no deeper state of its hole was found, and a hydrogen-like model with a calculated band mass of 0.41 free-electron masses binds it by roughly 0.035 eV. No positive state was found to be stable in the gap.", "Counting from the valence-band top, the study from r²SCAN+rVV10's energies, in HSE06's gap of 1.4 eV, has (0/−1) shallow, about 0.035 eV from the valence-band top by a hydrogen-like model.", "At a charge of −1, it has 2 Ga at 1.92 Å and 2 Cu at 1.97 Å, where Se had 2 Cu at 2.40 Å and 2 Ga at 2.45 Å.", "In DD-RSH-CAM some of the charge is in a band at a charge of 0, so that state is left out.", "At a charge of −1, DD-RSH-CAM leaves a force of 1.0 eV/Å, net of any in the perfect cell, on an atom, so that state might gain up to some tenths of an eV by relaxing.", "These further numbers aren't settled. A state at a charge of 0 isn't counted, since some of the charge is in a band. If it is counted, then by DD-RSH-CAM's own states, at 0 and −1, (0/−1) lies 0.00 eV above the valence-band top. The energy of so spread a hole depends on the cell. At its one k-point, the perfect crystal's highest filled level lies 0.21 eV below the valence-band top, and the hole gains up to 0.17 eV by exchange with itself."]}, "run_times": {"this_property": ["Our DFT code, r²SCAN DFPT permittivity and Born charges with their ground state (8 atoms, 200 k-points, further k-points of its own for the field's response): 4.3 min on 16 vCPUs (AMD EPYC).", "Our DFT code, RPA@r²SCAN dielectric matrix at one q-point with its ground state (8 atoms, 4 k-points, 805 empty bands, 150 eV screening cutoff): 19 s on 16 vCPUs (AMD EPYC).", "Our DFT code, DD-RSH-CAM single point (8 atoms, 75 k-points): 70 s on 16 vCPUs (AMD EPYC).", "Our DFT code, DD-RSH-CAM's screened stand-in single point with band energies (8 atoms, 75 k-points, bands at 2 k-points): 97 s on 16 vCPUs (AMD EPYC).", "Our DFT code, r²SCAN single point, 2 runs (8 atoms): 7 s (60 k-points) and 16 s (200 k-points) on 4 vCPUs (AMD EPYC).", "Our DFT code, r²SCAN single point with band energies (8 atoms, 128 k-points, bands at 172 k-points): 19 s on 16 vCPUs (AMD EPYC).", "Our DFT code, r²SCAN single point with band energies (8 atoms, 128 k-points, bands at 5 k-points): 12 s on 4 vCPUs (AMD EPYC).", "Our DFT code, HSE06 single point with band energies (8 atoms, 75 k-points, bands at 2 k-points): 2.0 min on 16 vCPUs (AMD EPYC).", "Our DFT code, r²SCAN single point with band energies (8 atoms, 100 k-points, bands at 4 k-points): 14 s on 4 vCPUs (AMD EPYC).", "Our DFT code, r²SCAN DFPT Γ-point phonons, permittivity and Born charges with their ground state (8 atoms, 200 k-points, further k-points of its own for the field's response): 4.8 min on 16 vCPUs (AMD EPYC).", "pydefect, finite-size charge corrections, 8 runs: 2 to 3 s each on 4 vCPUs, summing to 17 s.", "Its runs, timed or not, include those on the perfect crystal, and the semilocal search for the defect's structures."]}}